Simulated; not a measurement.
{"formula": "TiZnIn", "space_group": "P6_3/mmc", "property": "magnetic moments under pressure", "method": {"name": "r²SCAN, from cells of slightly less and more volume with the shape and atoms relaxed, at 0 K", "program": "dft", "known_error": "In our tests of r²SCAN on three strongly magnetic metals, the net moment's fall with pressure was within 12% of the measured one in two of them, but three times too small in YFe₂, and in 29 crystals whose d ln m/d ln V was 1 or more, another meta-GGA found no magnetic order in half, and typically differed by a factor of two in the rest."}, "caution": "The crystal's structure or ground state is in some doubt; see the notes after the results.", "values": {"log_moment_slope_with_log_volume": 3.09, "hydrostatic_bulk_modulus_GPa": 95.0}, "structure": {"cell": {"a": 4.496, "c": 6.055}, "sites": [["Ti", "2a", 0, 0, 0], ["Zn", "2c", "1/3", "2/3", 0.25], ["In", "2d", "1/3", "2/3", 0.75]], "relaxed_in": "r²SCAN", "starting_structure": "a calculated one from the Alexandria database"}, "ground_state": {"method": "r²SCAN", "program": "dft", "energy_above_hull_meV_per_atom": 99, "magnetic_order": "antiferromagnetic"}, "notes_on_the_results": {"notes": ["With 2% less and more volume (steps of 0.02 in ln V), and the shape and atoms relaxed, in the same magnetic order, the pressure changes by +1.99 and −1.81 GPa, which is a bulk modulus of 95.0 GPa. Each 1% of volume changes a by 0.29% and c by 0.41%.", "The integral of the spin density's size, which is 0.39 μB per atom, changes by −6.36% when squeezed and by +5.98% when stretched, so d ln m/d ln V is 3.09.", "The remaining notes are on the crystal's structure and ground state.", "Only some starts reach its moments, and DFT often gives such a metal moments that the real one lacks, so this one's may not be real.", "In its magnetic order, a distortion strains the crystal by up to 0.3% and shifts atoms by up to 0.01 Å, which is averaged out in the structure that is given."]}, "run_times": {"this_property": ["r²SCAN relaxation in a fixed cell, 6 runs (12 atoms, 450 k-points, spin-polarised): from 17 s (1 step) to 69 s (4 steps) on 16 vCPUs (Intel Xeon), summing to 3.8 min."]}}